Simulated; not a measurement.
{"formula": "Cd(H2PO4)2·2H2O", "space_group": "P2_1/c", "property": "one free layer's structure and bands, and the energy to peel it off the crystal", "method": {"name": "r²SCAN+rVV10, with HSE06 for the gap that is marked so", "program": "dft", "known_error": "In our tests its exfoliation energies lay within the wide scatter of measurements for three crystals and 35% under the one measurement for a fourth, the gaps of 11 monolayers were on average a fifth narrower than tunnelling spectra give on a substrate (which itself narrows them), and the ionisation energies of three dichalcogenides were within 0.15 eV of the usual values on a substrate, so that with the narrow gaps their affinities came out 0.4 to 0.6 eV too large, while wide-gap BN's ionisation energy was 1.5 eV too small. Those tests were all without HSE06."}, "notes": ["Energies are for each Å² that the layer has in the crystal.", "The layers touch through hydrogen atoms and may be held by hydrogen bonds, which hold none of the crystals in our tests.", "The layer's values leave out spin–orbit coupling.", "The shortest contact between the crystal's layers is H–O.", "The layer was relaxed with about 14 Å of vacuum between its images, keeping its symmetry, and wasn't tested for distortions or unstable vibrations. Its cell is converged to about 0.3% by its stress, with any steps made between relaxations in fixed cells.", "The space group and the ground state are the bulk crystal's, as are the sizes of the errors in the later notes, though their warnings about the method hold for the layer too.", "The remaining notes are on the crystal's structure and ground state.", "The gap in r²SCAN+rVV10 is typically 20 to 30% too narrow, by our tests."], "caution": "Some of these results are doubtful; see the notes after them.", "structure": {"free_layer": {"layer_group_in_its_standard_setting": "p2_1/b11", "cell": {"a": 8.37, "b": 9.895, "gamma": 90.0}, "columns": ["element", "x", "y", "height_Å"], "atoms": [["Cd", 0.0, 0.5, 0.0], ["Cd", 0.5, 0.0, 0.0], ["H", 0.4921, 0.0563, -2.619], ["H", 0.9921, 0.4437, -2.619], ["H", 0.3155, 0.0285, -2.243], ["H", 0.8155, 0.4714, -2.243], ["H", 0.0705, 0.9966, -1.208], ["H", 0.5705, 0.5034, -1.208], ["H", 0.0844, 0.7737, -0.677], ["H", 0.5844, 0.7263, -0.677], ["H", 0.4156, 0.2737, 0.677], ["H", 0.9156, 0.2263, 0.677], ["H", 0.4295, 0.4966, 1.208], ["H", 0.9295, 0.0034, 1.208], ["H", 0.1845, 0.5286, 2.243], ["H", 0.6845, 0.9715, 2.243], ["H", 0.0079, 0.5563, 2.619], ["H", 0.5079, 0.9437, 2.619], ["P", 0.1476, 0.1851, -0.24], ["P", 0.6476, 0.3149, -0.24], ["P", 0.3524, 0.6851, 0.24], ["P", 0.8524, 0.8149, 0.24], ["O", 0.4221, 0.9888, -2.244], ["O", 0.9221, 0.5112, -2.244], ["O", 0.1243, 0.0823, -1.451], ["O", 0.6243, 0.4177, -1.451], ["O", 0.1392, 0.3257, -0.785], ["O", 0.6392, 0.1743, -0.785], ["O", 0.497, 0.6549, -0.744], ["O", 0.997, 0.8451, -0.744], ["O", 0.1983, 0.6518, -0.483], ["O", 0.6983, 0.8482, -0.483], ["O", 0.3017, 0.1518, 0.483], ["O", 0.8017, 0.3482, 0.483], ["O", 0.003, 0.1549, 0.744], ["O", 0.503, 0.3451, 0.744], ["O", 0.3608, 0.8257, 0.785], ["O", 0.8608, 0.6743, 0.785], ["O", 0.3757, 0.5823, 1.451], ["O", 0.8757, 0.9177, 1.451], ["O", 0.0779, 0.4888, 2.244], ["O", 0.5779, 0.0112, 2.244]], "relaxed_in": "r²SCAN+rVV10"}, "bulk_crystal": {"cell": {"a": 5.278, "b": 10.446, "c": 8.82, "beta": 125.3}, "sites": [["Cd", "2a", 0, 0, 0], ["H", "4e", 0.1315, 0.2272, 0.5193], ["H", "4e", 0.3702, 0.5792, 0.31], ["H", "4e", 0.3799, 0.0449, 0.7125], ["H", "4e", 0.4272, 0.6058, 0.0808], ["P", "4e", 0.0847, 0.7175, 0.8304], ["O", "4e", 0.043, 0.1765, 0.866], ["O", "4e", 0.1491, 0.6403, 0.3646], ["O", "4e", 0.1587, 0.1784, 0.6278], ["O", "4e", 0.3852, 0.6363, 0.9609], ["O", "4e", 0.5141, 0.0378, 0.2351]], "relaxed_in": "r²SCAN+rVV10", "starting_structure": "a calculated one from the Materials Project"}}, "values": {"exfoliation_energy_meV_per_Å2": 34.1, "exfoliation_energy_meV_per_atom": 75, "exfoliation_energy_without_relaxing_the_layer_meV_per_Å2": 61.8, "layer_band_gap_eV": 5.5, "layer_gap_is_direct": null, "layer_least_direct_gap_eV": 5.53, "layer_least_direct_gap_at": "Γ", "layer_band_gap_hse06_eV": 6.55, "layer_ionisation_energy_eV": 7.28, "layer_electron_affinity_eV": 1.78, "layer_magnetic_order": "none", "layer_thickness_between_outermost_nuclei_Å": 5.24, "layer_strain_when_freed_percent": {"least": -5.3, "greatest": -5.1}, "layer_spacing_in_the_crystal_Å": 4.31, "shortest_contact_between_layers_Å": 1.63}, "ground_state": {"method": "r²SCAN+rVV10", "program": "dft", "energy_above_hull_meV_per_atom": 0, "magnetic_order": "none"}, "notes_on_the_results": {"notes": ["The layer changes its shape when it's freed, with atoms moving by up to 1.4 Å.", "The crystal's layers may have a better stacking, from which peeling would take more, but the search for it didn't settle.", "The layer's gap comes out indirect, with its valence top at S and its conduction bottom at Γ, but by under 0.1 eV, too little for the method to settle.", "In HSE06, by the DFT code, at the same positions and without spin–orbit coupling, the layer's gap is 6.55 eV, direct or nearly so. The crystal's gap in HSE06 is 6.42 eV."]}, "run_times": {"this_property": ["r²SCAN+rVV10 single point, 12 runs (42 atoms): from 9 s to 20 s (both of those: 63 k-points) on 16 vCPUs (AMD EPYC), summing to 2.9 min.", "r²SCAN+rVV10 relaxation in a fixed cell, 7 runs (42 atoms, 9 k-points, cell with vacuum): from 23 s (9 steps) to 61 s (16 steps) on 16 vCPUs (AMD EPYC), summing to 3.7 min.", "r²SCAN+rVV10 single point with band energies, 2 runs (42 atoms, 9 k-points, cell with vacuum): 42 s (bands at 39 k-points) and 49 s (bands at 46 k-points) on 16 vCPUs (AMD EPYC).", "HSE06 single point with band energies (42 atoms, 4 k-points, bands at 1 k-point, cell with vacuum): 34 s on 32 vCPUs (AMD EPYC).", "HSE06 single point with band energies (42 atoms, 12 k-points, bands at 1 k-point): 27 s on 16 vCPUs (AMD EPYC).", "Together these used 2.6 vCPU-hours."]}}